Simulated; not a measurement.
{"material": "amorphous Si₇₃Al₂₇ oxide", "nominal_atomic_percent": {"Al": 9.42, "O": 65.1, "Si": 25.48}, "how_its_cells_were_made": "The learned potential PET-MAD-S 1.6 cooled 6 melts of about 102 atoms (starting temperature 4300 to 4500 K) at 94 to 99 K/ps, with its pressure corrected to DFT's, to 45% of their starting temperature, and then to 300 K in a few ps. VASP, in r²SCAN+rVV10 without spin, then relaxed each glass's atoms and volume at 0 K. Springs kept the hot anions from pairing. So fast a quench leaves more disorder than a real glass has, and the composition may really crystallise or unmix.", "cells": 6, "density": {"method": "The volume that VASP's r²SCAN+rVV10 gave after the learned potential's quench.", "known_error": "It was 4% from the measured density (root mean square) in 45 oxide glasses and dense films.", "g_per_cm3": 2.39}, "thermal_conductivity": {"method": "Calculated by the harmonic theory of Allen and Feldman, in r²SCAN+rVV10 without spin, by our plane-wave PAW DFT code. That relaxed each cell's atoms again at its volume, to 0.003 eV/Å, and found its force constants by perturbation theory, at 500 eV and Γ. They were interpolated to 4×4×4 wavevectors, with the long-ranged forces of the Born charges. A mode's diffusivity sums its couplings to the others by the heat flux, and we gave that sum's delta function a Gaussian's standard deviation of 1.4 to 1.5 meV, which is four spacings of the lower half of the modes. The modes have Bose–Einstein statistics, and the structure is frozen at every temperature. Anharmonicity, the long free paths of sound waves, any electrons' heat and a film's interfaces are left out.", "known_error": "It usually reads low, and it failed its check on films. For about 55 bulk oxide glasses at room temperature, it gave a median 0.8 of the measured value, and 0.65 to 1.1 for eight in ten. About a quarter of those were measured as diffusivities, which we multiplied by our own heat capacities. For 19 oxide and nitride films the median was 0.8 too, but that range was 0.5 to 1.6, and it predicted the changes between one laboratory's films no better than assuming none. In–Zn and In–Ga–Zn oxides read 0.45 to 0.75, and no oxide of Hf or Zr could be checked. Other temperatures are nearly unchecked, and the cold values can be much lower still, as Si₃N₄'s was at 100 K.", "numerical_tests": "In tests on three to fourteen oxide cells each, other k-points, a higher cutoff or HSE06 moved the value at 300 K by under 2%. Twice the atoms moved Al₂O₃'s by 2%, and SiO₂'s by −1 ± 8%. VASP's force constants, with our own sum, agreed within 3% in two cells.", "at_300_k_w_per_m_k": 0.955, "its_standard_error_over_the_cells": 0.03, "by_cell_at_300_k_w_per_m_k": {"1": 0.996, "2": 0.968, "3": 0.836, "4": 0.969, "5": 0.929, "6": 1.03}, "thermal_diffusivity_at_300_k_mm2_per_s": 0.533, "by_temperature_w_per_m_k": {"100 K": 0.458, "150 K": 0.648, "200 K": 0.783, "250 K": 0.881, "300 K": 0.955, "400 K": 1.06, "500 K": 1.12, "600 K": 1.16}}, "minimum_thermal_conductivity": {"method": "Cahill and Pohl's formula, for comparison, with the speeds of sound from Voigt's averages of VASP's r²SCAN+rVV10 elastic constants. For those a learned potential proposed how the ions follow a strain.", "known_error": "For about 75 oxides and nitrides, the value at 300 K was a median 1.0 times the measured one, and 0.7 to 1.6 for eight in ten. Such cells' Young's moduli average about a fifth under the measured ones, so the speeds are probably a tenth low.", "longitudinal_and_transverse_speeds_km_per_s": [6.15, 3.57], "at_300_k_w_per_m_k": 1.1, "at_high_temperature_w_per_m_k": 1.3}, "thermodynamics": {"method": "Our harmonic sums over the same r²SCAN+rVV10 modes of our DFT code, at constant volume.", "known_error": "They weren't checked against measurements. They leave out anharmonicity, expansion, the glass transition and the configurational entropy.", "heat_capacity_j_per_g_k": {"100 K": 0.262, "150 K": 0.417, "200 K": 0.548, "250 K": 0.657, "300 K": 0.749, "400 K": 0.887, "500 K": 0.981, "600 K": 1.04}, "vibrational_entropy_at_300_k_j_per_k_and_mole_of_atoms": 14.1, "zero_point_energy_mev_per_atom": 101.0}, "vibrations": {"method": "Our sums over the same harmonic r²SCAN+rVV10 modes and Allen–Feldman diffusivities of our DFT code, with the cells pooled. A participation ratio is 1 where all atoms share a mode's energy equally.", "known_error": "They weren't checked against measurements. In four cells of various glasses, VASP's wavenumbers agreed within about 5 cm⁻¹ (root mean square). So small a cell describes the lowest band poorly, and overstates a localised mode's participation ratio.", "columns": ["per cent of the modes", "their mean diffusivity in mm²/s", "per cent of the conductivity at 300 K", "their mean participation ratio at Γ", "per cent of the infrared intensity at Γ, by the Born charges of every cell"], "by_wavenumber_per_cm": {"0 to 100": [5.4, 0.962, 16.1, 0.48, 0.1], "100 to 200": [11.8, 0.764, 26.8, 0.5, 0.5], "200 to 300": [12.6, 0.614, 21.3, 0.48, 1.8], "300 to 400": [13.4, 0.473, 15.7, 0.47, 5.3], "400 to 500": [11.3, 0.341, 8.3, 0.46, 9.4], "500 to 600": [6.5, 0.306, 3.6, 0.36, 4.8], "600 to 700": [5.9, 0.372, 3.2, 0.33, 5.3], "700 to 800": [7.5, 0.278, 2.4, 0.3, 6.8], "800 to 900": [5.7, 0.162, 0.9, 0.21, 7.1], "900 to 1000": [3.5, 0.078, 0.2, 0.08, 11.3], "1000 to 1100": [7.5, 0.164, 0.6, 0.16, 29.8], "1100 to 1200": [6.8, 0.264, 0.7, 0.2, 14.9], "1200 to 1300": [2.1, 0.221, 0.1, 0.09, 3.0]}}, "dielectric_response": {"method": "Perturbation theory in r²SCAN+rVV10 by our DFT code, on a shifted 2×2×2 mesh, with the ions' part from the harmonic modes at Γ. One soft mode can dominate that part in a cell, so these are medians over every cell.", "known_error": "These weren't themselves checked against measurements. In 356 oxide cells both constants were a median 2% above those of a method in VASP, whose static constant erred by about 25% against measured oxides. That one was 1.6 to 1.8 times too high for five of nine films with much La or Zr, and only 0.4 to 0.6 of the four highest measured constants, those of Nb₂O₅, SrTa₂O₆, LaLuO₃ and a bismuth borate.", "electronic_dielectric_constant": 2.27, "static_dielectric_constant": 4.82, "mean_born_charges_e": {"Al": 2.67, "O": -1.64, "Si": 3.2}}, "run_times": ["r²SCAN+rVV10 relaxation, perturbation theory with a field and Allen–Feldman sums in our DFT code, 6 runs (98 to 103 atoms): 398 to 566 s each on 16 vCPUs (AMD EPYC)."]}